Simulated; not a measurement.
{"formula": "NaVO3", "space_group": "C2/c", "property": "spin–orbit splittings at the band edges", "method": {"name": "r²SCAN with spin–orbit coupling", "program": "dft", "known_error": "In our tests on 11 semiconductors with no atom heavier than tellurium, r²SCAN's split-off energies were typically 5% under the measured ones (in Carrier and Wei, arXiv:cond-mat/0403409), while its gaps are usually too narrow, and its spin splittings have had only one test against measurement (Sakano et al., arXiv:1205.3005)."}, "notes": ["The bands, and so the gap, were made self-consistent with spin–orbit coupling, with no atom moved.", "The crystal has an inversion, which with time reversal keeps every level twofold, so no band's spins are split.", "Coordinates of k are in the reciprocal axes of the conventional cell.", "The remaining notes are on the crystal's structure and ground state.", "A measured crystal that otherwise matches it is reported with a distortion to a lower symmetry, which the calculated one lacks.", "In a chromate or an alkali metal's vanadate, the gap in r²SCAN can be too wide, as four were by 15 to 23% in our tests."], "structure": {"cell": {"a": 10.615, "b": 9.424, "c": 5.877, "beta": 109.62}, "sites": [["Na", "4e", 0, 0.088, 0.25], ["Na", "4e", 0, 0.7159, 0.25], ["V", "8f", 0.2078, 0.4102, 0.2327], ["O", "8f", 0.1276, 0.1001, 0.6662], ["O", "8f", 0.1434, 0.2513, 0.1738], ["O", "8f", 0.1476, 0.4967, 0.4498]], "relaxed_in": "r²SCAN", "starting_structure": "a measured one from the Crystallography Open Database"}, "values": {"r²SCAN_gap_without_the_coupling_eV": 3.62, "r²SCAN_gap_with_the_coupling_eV": 3.62, "valence_top_at": "near k = (0.08, 0, −0.12)", "conduction_bottom_at": "near k = (0.67, 0, −0.17)", "valence_spin_splitting_meV": 0, "valence_spin_splitting_coefficient_α_eV_Å": 0, "conduction_spin_splitting_meV": 0, "conduction_spin_splitting_coefficient_α_eV_Å": 0}, "measured": ["Measured: band gap 3.1 eV (powder, 295 K, diffuse reflectance)."], "ground_state": {"method": "r²SCAN", "program": "dft", "energy_above_hull_meV_per_atom": 0, "magnetic_order": "none"}, "notes_on_the_results": {"notes": ["Without the coupling, neither edge is a threefold level that lies clear of the other bands, so no split-off energy is given.", "The remaining notes are on the crystal's structure and ground state.", "The crystal's relaxation began in space group Cc with 20 atoms in the primitive cell, and ended within 0.03 Å of the higher symmetry of space group C2/c."]}, "run_times": {"this_property": ["r²SCAN+SOC single point with band energies (20 atoms, 36 k-points, with a search for the band edges over many further k-points): 26 s on 16 vCPUs (AMD EPYC)."]}}